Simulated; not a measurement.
{"formula": "Mn7P4", "space_group": "P-6m2", "property": "magnetic moments under pressure", "method": {"name": "r²SCAN, from cells of slightly less and more volume with the shape and atoms relaxed, at 0 K", "program": "dft", "known_error": "In our tests of r²SCAN on three strongly magnetic metals, the net moment's fall with pressure was within 12% of the measured one in two of them, but three times too small in YFe₂, and in 29 crystals whose d ln m/d ln V was 1 or more, another meta-GGA found no magnetic order in half, and typically differed by a factor of two in the rest."}, "notes": ["r²SCAN can give V, Cr or Mn moments that are too large, or that the real metal lacks, and may then make it far too soft. In one test, on ten metals in which a third or more of the atoms were of those elements and had at least 1 μB, three bulk moduli were 24 to 43% below the measured ones, and the rest within 18%.", "The remaining notes are on the crystal's structure and ground state.", "r²SCAN can give a metal moments that are too large, or that the real one lacks, and can choose the wrong order.", "r²SCAN's large moments on Mn made several metals' volumes over 5% too large in our tests."], "caution": "The crystal's structure or ground state is in some doubt; see the notes after the results.", "structure": {"cell": {"a": 6.942, "c": 3.311}, "sites": [["Mn", "1a", 0, 0, 0], ["Mn", "3j", 0.5334, 0.4666, 0], ["Mn", "3k", 0.1998, 0.8002, 0.5], ["P", "1c", "1/3", "2/3", 0], ["P", "3k", 0.8227, 0.1773, 0.5]], "relaxed_in": "r²SCAN", "starting_structure": "a calculated one from the Alexandria database"}, "values": {"log_moment_slope_with_log_volume": 1.22, "hydrostatic_bulk_modulus_GPa": 122}, "ground_state": {"method": "r²SCAN", "program": "dft", "energy_above_hull_meV_per_atom": 25, "magnetic_order": "antiferromagnetic"}, "notes_on_the_results": {"notes": ["With 2% less and more volume (steps of 0.02 in ln V), and the shape and atoms relaxed, in the same magnetic order, the pressure changes by +2.60 and −2.28 GPa, which is a bulk modulus of 122 GPa. Each 1% of volume changes a by 0.28% and c by 0.43%.", "The integral of the spin density's size, which is 1.91 μB per atom, changes by −2.42% when squeezed and by +2.46% when stretched, so d ln m/d ln V is 1.22.", "The remaining notes are on the crystal's structure and ground state.", "In its magnetic order, a distortion shifts atoms by up to 0.05 Å, which is averaged out in the structure that is given."]}, "run_times": {"this_property": ["r²SCAN relaxation in a fixed cell, 6 runs (22 atoms, 330 k-points, spin-polarised): from 50 s (2 steps) to 90 s (5 steps) on 16 vCPUs (AMD EPYC), summing to 6.9 min."]}}